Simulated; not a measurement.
{"subject": "A step of wet etching: the Ge–Si bond of GeH₃–SiH₃, attacked in water by water, helped by NH₃, with 3 further water molecules", "context": "The cluster is a free molecule that stands for one site of SiGe, with no lattice to hold it. The etchant is met in ammonia and the SC-1 clean. Clusters and etchants are crossed systematically, so this needn't be a workable etch, and one step's rate isn't a film's etch rate.", "cluster_smiles": "[GeH3:1][SiH3:2]", "etchant_smiles": "[OH2:3].N", "numbered_atoms": "1 is the centre, 2 leaves it, and 3 or an atom like it attacks. Protons on N, O, S and halogens are free to move, so the names are of the starting forms.", "total_charge": 0, "method": {"search": "A learned potential (OrbMol-v2), with a correction for the solvent that we fitted to DFT, searched at random for the complexes, intermediates and saddles, with protons passing directly or by way of the other molecules. It kept only paths on which the named etchant breaks the named bond, though a water may bind the centre too, and which leave the cluster's other bonds whole. So an attack by another of the molecules, on another bond or on a capping group may be faster. Most of that search ran on a quicker network that we taught to copy the potential, which then refined the lowest. All structures are closed shells, so no path by way of radicals, or of the solid's own electrons and holes, was searched.", "structures_and_vibrations": "B3LYP-D4 in PySCF, in a C-PCM continuum of water with SMD's radii (but at least 2 Å for metals), then converged the lowest candidates, followed each saddle downhill to both its ends by relaxations in short steps, and gave the vibrations, by differences of its forces. Its basis is def2-SVP on H to F, and def2-TZVP on heavier atoms without the main groups' f functions, with diffuse functions on N, chalcogens and halogens. Every structure, vibration and energy here is from DFT or beyond. ", "energies": "Final energies are single points by PySCF, in the def2-TZVPD basis with density fitting, in SMD's continuum of water at 25 °C, with SMD18's radii for Br and I and at least 2 Å for each metal. Elements past Kr have def2's scalar-relativistic core potentials, and there is no other relativity, no spin–orbit coupling and no counterpoise correction. The second continuum is C-PCM, with 1.2 times the van der Waals radii (1.32 Å for H, and at least 2.4 Å for metals) and no surface tensions. The values in a vacuum are on the same structures. There most ions with two or more negative charges don't bind their last electrons, which only the basis holds in. CCSD(T) is a composite estimate of its basis limit in a vacuum, with ωB97M-V's solvation energy added: Hartree–Fock in quadruple zeta, MP2's correlation extrapolated from triple and quadruple zeta (both by PySCF), and Psi4's DLPNO-CCSD(T) less its local MP2 in triple zeta, with its normal cut-offs, but for a tight one on pairs and looser ones on triples. The bases are jun-cc-pV(n+d)Z for H, B to F and Al to Cl, cc-pwCVnZ for the d block, and aug-cc-pwCVnZ less its highest diffuse shell for the heavier p block, with core potentials from Cu on. The d block's outer cores and the heavier p block's d shells are correlated, and other cores are frozen. On 14 small reactions of ours, the local approximation was 0.014 eV (0.6% of their mean size) from canonical CCSD(T) on average, and at most 0.04 eV (3%), and bound every complex a little too weakly.", "charges_and_bond_orders": "Charges, Wiberg's bond orders (both in intrinsic atomic orbitals) and frontier levels are ωB97M-V's in SMD. Atoms are numbered by their lines in that point's own structure, and angles are in degrees.", "free_energies": "A free energy adds to each method's energy the zero-point and thermal terms of a rigid rotor and harmonic oscillator, with Grimme's free-rotor entropy for soft modes, at 1 mol/L. Each state is the lowest arrangement that was found for it, with no symmetry number or entropy of conformers, so values are for one bond. Changes of conformer and of hydrogen bonds, the moves of protons away from an intermediate's centre or within the reactants' and products' complexes, and a metal's uptake of water are all taken to be fast.", "barriers_and_rates": "The barrier is the largest rise in free energy along the path, from the separate reactants, their complex, or any intermediate that is reached before that rise's top. B3LYP-D4, with estimated thermal terms, judges which minima off the path are so reached. But where such a minimum seemed deep enough to raise the barrier, and its way in lay within about 30 kJ/mol of that top, ωB97M-V at 25 °C settles it for all methods. Every method's barrier is along the path that is lowest by ωB97M-V, which needn't be its own lowest. Rates are Eyring's, with no tunnelling or recrossing. The continuum is that of pure water at 25 °C at every temperature, which is a rough stand-in for a hot or concentrated bath, and its own entropy is counted in the energy. Bringing molecules together costs a gas's entropy here, so a barrier from the separate reactants probably grows too fast with temperature, by roughly 15 kJ/mol in 100 K, and these rates give no reliable activation energy."}, "known_errors": "These calculations missed their check against measurements, in every method. On 31 measured rates of molecules in water, ωB97M-V's barriers are 13 kJ/mol (17%) off on average, which is over a hundredfold in rate. It orders 49 of 53 clearly different pairs of molecules' rates rightly, but its differences are about as far off as the measured ones are large. Against 19 etch rates of Si, Ge and their compounds, each taken as one site's barrier, it's 27 kJ/mol (30%) off, and orders only 16 of 21 clear pairs rightly, so it doesn't predict selectivities. Its 22 activation energies are 30 kJ/mol (51%) too low on average. No molecule tested an oxidation, fluoride's attack on Si, or any bond of Si or Ge but Si–O, and nothing tested HfO₂, ZrO₂, a low-k film or any III–V compound but AlN. For bonds of Ge, ωB97M-V rightly makes SiGe slower than Si in TMAH, but with a barrier 40 kJ/mol (46%) too high. That of Ge in H₂O₂ is 57 (83%) too high, which wrongly makes it slower than Si there, though it really etches far faster. Water's own path also runs in such a bath, so a barrier above water's doesn't mean that this etchant slows the step. In our own tests, three new searches in place of the one, with an earlier and less thorough way of following them up, moved 102 barriers by 4 kJ/mol (6%) on average, 13 of them by over 10, and by at most 26. Converging and vibrating the structures again in a triple-zeta basis on every atom moved 21 smaller cases' barriers by 1.2 kJ/mol (1.4%) on average, and by at most 4. The forces leave out the grid's response. Adding it, on a finer grid, moved 34 structures' free energies by 0.3 kJ/mol on average (0.4% of a typical barrier), and by at most 3.", "separate_reactants": {"about": "The zero of every level is the cluster alone at 1 mol/L, and the etchant together with its waters at 1 mol/L, each in the continuum.", "cluster": {"centre": "Ge2", "centre's_charge": 0.23, "centre's_neighbours": [{"atoms": "Ge2–Si1", "group": "SiH₃, which leaves", "length_ang": 2.39, "bond_order": 1.01, "charge": 0.43}, {"atoms": "Ge2–H6", "group": "H", "length_ang": 1.542, "bond_order": 0.97, "charge": -0.09, "angle_from_the_leaving_atom": 111}, {"atoms": "Ge2–H7", "group": "H", "length_ang": 1.542, "bond_order": 0.97, "charge": -0.09, "angle_from_the_leaving_atom": 111}, {"atoms": "Ge2–H8", "group": "H", "length_ang": 1.542, "bond_order": 0.97, "charge": -0.09, "angle_from_the_leaving_atom": 111}], "highest_filled_eV": -10.049, "lowest_empty_eV": 1.314}, "etchant_with_its_waters": {"molecules": "NH₃ + 4 H₂O", "highest_filled_eV": -10.638, "imaginary_modes_counted_as_real_per_cm": ["34i"]}}, "mechanism": "direct: no adduct of the new group was found to lie on the path", "lowest_path_found": [{"point": "the reactants' complex", "molecules": "GeSiH₆ + NH₃ + 4 H₂O", "free_energy_at_25_C_kJ_per_mol": {"ωB97M-V": 29.1, "PBE0-D3(BJ)": 26.5, "r²SCAN-D4": 29.2, "LC-ωPBE-D3(BJ)": 27.6, "ωB97M-V in C-PCM": 39.8}, "energy_without_thermal_terms_by_ωB97M-V_kJ_per_mol": -21.6, "centre": "Ge1", "centre's_charge": 0.23, "centre's_neighbours": [{"atoms": "Ge1–Si2", "group": "SiH₃, which leaves", "length_ang": 2.389, "bond_order": 1.01, "charge": 0.42}, {"atoms": "Ge1–H8", "group": "H", "length_ang": 1.543, "bond_order": 0.97, "charge": -0.08, "angle_from_the_leaving_atom": 111}, {"atoms": "Ge1–H9", "group": "H", "length_ang": 1.543, "bond_order": 0.97, "charge": -0.09, "angle_from_the_leaving_atom": 111}, {"atoms": "Ge1–H10", "group": "H", "length_ang": 1.543, "bond_order": 0.97, "charge": -0.09, "angle_from_the_leaving_atom": 111}]}, {"point": "held point 1", "what": "No lower saddle was found for this part, in which Ge1–O7 forms, Ge1–Si2 breaks and H24 moves from O7 to O6. In its place this is the structure relaxed with Ge1–Si2 held apart, from which DFT falls to the bonded side when it's let go.", "force_left_on_that_bond_eV_per_ang": 0.05, "free_energy_at_25_C_kJ_per_mol": {"ωB97M-V": 150.2, "PBE0-D3(BJ)": 149.4, "r²SCAN-D4": 151.3, "LC-ωPBE-D3(BJ)": 161.4, "ωB97M-V in C-PCM": 156.6}, "energy_without_thermal_terms_by_ωB97M-V_kJ_per_mol": 95.7, "centre": "Ge1", "centre's_charge": 0.74, "centre's_neighbours": [{"atoms": "Ge1–Si2", "group": "SiH₃, which leaves", "length_ang": 3.458, "bond_order": 0.16, "charge": -0.29}, {"atoms": "Ge1–O7", "group": "OH", "length_ang": 1.873, "bond_order": 0.65, "charge": -0.87, "hydrogen_bonds_accepted": 1, "angle_from_the_leaving_atom": 176}, {"atoms": "Ge1–H8", "group": "H", "length_ang": 1.534, "bond_order": 0.94, "charge": -0.09, "angle_from_the_leaving_atom": 75}, {"atoms": "Ge1–H9", "group": "H", "length_ang": 1.53, "bond_order": 0.93, "charge": -0.11, "angle_from_the_leaving_atom": 78}, {"atoms": "Ge1–H10", "group": "H", "length_ang": 1.525, "bond_order": 0.95, "charge": -0.1, "angle_from_the_leaving_atom": 78}]}, {"point": "intermediate 1", "what": "an intermediate with the bond broken and a new group on the centre", "molecules": "GeH₄O + SiH₃⁻ + NH₄⁺ + 3 H₂O", "free_energy_at_25_C_kJ_per_mol": {"ωB97M-V": 136.8, "PBE0-D3(BJ)": 132.7, "r²SCAN-D4": 132.0, "LC-ωPBE-D3(BJ)": 147.8, "ωB97M-V in C-PCM": 143.2}, "energy_without_thermal_terms_by_ωB97M-V_kJ_per_mol": 84.5, "centre": "Ge1", "centre's_charge": 0.81, "centre's_neighbours": [{"atoms": "Ge1–Si2", "group": "SiH₃, which leaves", "length_ang": 4.464, "bond_order": 0, "charge": -0.28}, {"atoms": "Ge1–O5", "group": "OH", "length_ang": 1.829, "bond_order": 0.72, "charge": -0.82, "hydrogen_bonds_accepted": 2, "angle_from_the_leaving_atom": 40}, {"atoms": "Ge1–H8", "group": "H", "length_ang": 1.533, "bond_order": 0.96, "charge": -0.1, "angle_from_the_leaving_atom": 144}, {"atoms": "Ge1–H9", "group": "H", "length_ang": 1.537, "bond_order": 0.94, "charge": -0.11, "angle_from_the_leaving_atom": 86}, {"atoms": "Ge1–H10", "group": "H", "length_ang": 1.537, "bond_order": 0.94, "charge": -0.11, "angle_from_the_leaving_atom": 86}], "imaginary_modes_counted_as_real_per_cm": ["33i"]}, {"point": "saddle 1", "what": "Between the two ends of its descents, H19 moves from O5 to Si2.", "unstable_mode_per_cm": "1140i", "that_mode_mostly_changes": ["O5–H19", "Si2–H19"], "free_energy_at_25_C_kJ_per_mol": {"ωB97M-V": 148.4, "PBE0-D3(BJ)": 137.2, "r²SCAN-D4": 128.1, "LC-ωPBE-D3(BJ)": 151.7, "ωB97M-V in C-PCM": 150.8}, "energy_without_thermal_terms_by_ωB97M-V_kJ_per_mol": 107.0, "centre": "Ge1", "centre's_charge": 0.79, "centre's_neighbours": [{"atoms": "Ge1–Si2", "group": "SiH₃, which leaves", "length_ang": 4.203, "bond_order": 0, "charge": -0.01}, {"atoms": "Ge1–O5", "group": "OH", "length_ang": 1.801, "bond_order": 0.79, "charge": -0.89, "hydrogen_bonds_accepted": 2, "angle_from_the_leaving_atom": 41}, {"atoms": "Ge1–H8", "group": "H", "length_ang": 1.543, "bond_order": 0.93, "charge": -0.12, "angle_from_the_leaving_atom": 67}, {"atoms": "Ge1–H9", "group": "H", "length_ang": 1.542, "bond_order": 0.93, "charge": -0.12, "angle_from_the_leaving_atom": 123}, {"atoms": "Ge1–H10", "group": "H", "length_ang": 1.543, "bond_order": 0.93, "charge": -0.12, "angle_from_the_leaving_atom": 123}], "other_changing_bonds": [{"atoms": "Si2–H19", "length_ang": 1.836, "bond_order": 0.55}, {"atoms": "O5–H19", "length_ang": 1.242, "bond_order": 0.39}]}, {"point": "the products' complex", "molecules": "GeH₄O + SiH₄ + NH₃ + 3 H₂O", "free_energy_at_25_C_kJ_per_mol": {"ωB97M-V": 24.3, "PBE0-D3(BJ)": 36.7, "r²SCAN-D4": 27.8, "LC-ωPBE-D3(BJ)": 29.3, "ωB97M-V in C-PCM": 32.2}, "energy_without_thermal_terms_by_ωB97M-V_kJ_per_mol": -16.6, "centre": "Ge1", "centre's_charge": 0.81, "centre's_neighbours": [{"atoms": "Ge1–Si2", "group": "SiH₄, which leaves", "length_ang": 4.251, "bond_order": 0, "charge": 0.57}, {"atoms": "Ge1–O5", "group": "OH", "length_ang": 1.824, "bond_order": 0.73, "charge": -0.84, "hydrogen_bonds_accepted": 2}, {"atoms": "Ge1–H8", "group": "H", "length_ang": 1.538, "bond_order": 0.94, "charge": -0.11}, {"atoms": "Ge1–H9", "group": "H", "length_ang": 1.537, "bond_order": 0.95, "charge": -0.1}, {"atoms": "Ge1–H10", "group": "H", "length_ang": 1.536, "bond_order": 0.94, "charge": -0.11}]}], "barrier": {"at_25_C_kJ_per_mol": {"ωB97M-V": 150.2, "PBE0-D3(BJ)": 149.4, "r²SCAN-D4": 151.3, "LC-ωPBE-D3(BJ)": 161.4, "ωB97M-V in C-PCM": 156.6}, "range_over_the_methods_kJ_per_mol": 12.0, "that_range_as_percent_of_ωB97M-V's_barrier": 8, "by_ωB97M-V_it_runs": "from the separate reactants to held point 1", "its_parts_by_ωB97M-V_kJ_per_mol": {"energy_in_a_vacuum": 148.3, "the_continuum": -52.6, "zero_point_energy": 5.4, "thermal_enthalpy": 0.3, "minus_T_times_entropy": 48.8}, "the_same_rise_by_the_structures'_B3LYP-D4_kJ_per_mol": 162.2}, "rates": [{"celsius": 25, "barrier_by_ωB97M-V_kJ_per_mol": 150.2, "log10_of_the_rate_per_second_with_1_mol_per_L_of_etchant": {"ωB97M-V": -13.5, "PBE0-D3(BJ)": -13.4, "r²SCAN-D4": -13.7, "LC-ωPBE-D3(BJ)": -15.5, "ωB97M-V in C-PCM": -14.6}, "log10_of_the_dilute_rate_constant_from_the_separate_reactants_by_ωB97M-V_L_per_mol_s": -13.5}, {"celsius": 80, "barrier_by_ωB97M-V_kJ_per_mol": 159.4, "log10_of_the_rate_per_second_with_1_mol_per_L_of_etchant": {"ωB97M-V": -10.7, "PBE0-D3(BJ)": -10.6, "r²SCAN-D4": -10.9, "LC-ωPBE-D3(BJ)": -12.4, "ωB97M-V in C-PCM": -11.7}}], "net_reaction": {"about": "That bond's reaction with the neutral reagent, between separate molecules in the continuum with no explicit water, each at 1 mol/L but for water, which is pure. Against eight measured equilibria, ωB97M-V's net reactions are 28 kJ/mol (109%) too favourable for the four in which HF replaces a borate's OH, and 6 (47%) off on average for the rest.", "smiles": "O + [SiH3][GeH3] >> [OH][GeH3] + [SiH4]", "free_energy_at_25_C_kJ_per_mol": {"ωB97M-V": -11.3, "PBE0-D3(BJ)": 3.7, "r²SCAN-D4": -5.9, "LC-ωPBE-D3(BJ)": -3.1, "CCSD(T)": -4.5, "ωB97M-V in C-PCM": -10.2}, "energy_without_thermal_terms_by_ωB97M-V_kJ_per_mol": 4.8}, "starts_in_the_search": 9582, "doubts": ["Some of these results are doubtful; see the notes after them."], "series": ["Ge–SiH₃, with H or SiH₃ on the centre, in which what changes is the number of SiH₃ groups on the centre", "Ge–SiH₃, with H or OH on the centre, in which what changes is the number of OH groups on the centre", "Ge–SiH₃, with H or F on the centre, in which what changes is the number of F groups on the centre", "MH₃–M′H₃, in which what changes is the elements M and M′", "GeH₃–SiH₃ with each etchant"], "structures_ang": {"the separate cluster": ["Si -0.064 -1.006 -0.659", "Ge 0.063 0.990 0.649", "H -1.444 -1.201 -1.174", "H 0.865 -0.924 -1.816", "H 0.305 -2.189 0.162", "H -0.323 2.220 -0.197", "H 1.495 1.201 1.182", "H -0.896 0.911 1.854"], "the reactants' complex": ["Ge -2.180 0.348 1.832", "Si -0.085 1.474 1.615", "O 0.567 -2.234 0.390", "N -1.645 0.989 -2.087", "O 2.953 -1.122 1.156", "O 0.314 -0.878 -1.968", "O 2.888 0.104 -1.407", "H -2.745 0.522 3.257", "H -3.210 0.912 0.833", "H -2.035 -1.165 1.562", "H 0.917 0.885 2.541", "H 0.430 1.372 0.229", "H -0.251 2.912 1.956", "H -0.213 -2.053 0.937", "H 0.399 -1.756 -0.461", "H -2.135 1.024 -2.984", "H -1.256 1.921 -1.928", "H -2.358 0.845 -1.367", "H 2.798 -0.478 1.863", "H 2.066 -1.526 0.982", "H 0.222 -1.443 -2.750", "H -0.432 -0.190 -2.031", "H 1.992 -0.202 -1.668", "H 3.000 -0.261 -0.502"], "held point 1": ["Ge 0.670 0.993 -1.475", "Si -2.569 2.150 -1.120", "O 1.143 0.048 2.381", "N -1.429 -0.333 1.182", "O -0.259 -2.666 0.001", "O 2.253 -1.519 0.369", "O 2.380 0.255 -1.678", "H 0.498 2.011 -2.609", "H 0.700 1.616 -0.078", "H -0.153 -0.282 -1.623", "H -3.037 1.991 -2.566", "H -2.336 3.659 -1.165", "H -3.962 2.204 -0.489", "H -0.582 -0.050 1.720", "H 1.247 -0.399 3.234", "H -2.220 -0.474 1.818", "H -1.678 0.405 0.474", "H -1.190 -1.228 0.702", "H -0.327 -3.463 0.548", "H 1.615 -0.526 1.732", "H 3.053 -2.052 0.493", "H 0.668 -2.351 0.122", "H 3.077 0.923 -1.573", "H 2.439 -0.912 -0.397"], "intermediate 1": ["Ge 2.607 1.600 1.343", "Si 1.199 -1.213 -1.824", "O -0.438 -0.771 2.371", "N -2.410 0.044 -1.192", "O 1.068 0.805 0.755", "O -1.165 2.189 0.119", "O -1.562 -2.181 0.305", "H 2.146 2.443 2.537", "H 3.589 0.490 1.753", "H 3.166 2.459 0.197", "H 2.277 -1.718 -2.778", "H 0.653 -2.595 -1.436", "H 0.132 -0.915 -2.879", "H 0.168 -0.189 1.844", "H 0.146 -1.293 2.942", "H -2.050 -0.055 -2.148", "H -2.151 -0.810 -0.637", "H -1.981 0.892 -0.744", "H 1.220 0.214 -0.060", "H -3.430 0.144 -1.227", "H -0.303 1.755 0.357", "H -0.925 2.928 -0.460", "H -0.805 -2.486 -0.228", "H -1.150 -1.736 1.089"], "saddle 1": ["Ge 2.543 1.558 1.245", "Si 1.208 -1.163 -1.666", "O -0.373 -0.746 2.377", "N -2.415 0.048 -1.208", "O 1.012 0.769 0.720", "O -1.064 2.197 -0.046", "O -1.836 -2.085 0.521", "H 3.678 1.059 0.326", "H 2.822 1.164 2.710", "H 2.379 3.086 1.120", "H 2.447 -1.214 -2.533", "H 1.022 -2.630 -1.339", "H 0.133 -0.971 -2.716", "H 0.204 -0.163 1.794", "H 0.245 -1.297 2.879", "H -2.052 -0.143 -2.148", "H -2.221 -0.779 -0.587", "H -1.935 0.899 -0.815", "H 1.145 0.001 -0.248", "H -3.425 0.211 -1.265", "H -0.231 1.715 0.250", "H -0.762 2.865 -0.680", "H -1.250 -2.723 0.086", "H -1.276 -1.657 1.222"], "the products' complex": ["Ge 0.597 1.871 1.003", "Si -3.098 0.953 -0.888", "O -1.343 -2.367 -1.391", "N 3.458 -0.636 1.033", "O 0.958 0.169 0.454", "O -0.746 -1.773 1.311", "O 0.535 -0.404 -2.168", "H -0.279 1.770 2.263", "H 1.945 2.553 1.289", "H -0.158 2.531 -0.160", "H -2.416 0.495 0.345", "H -3.710 2.283 -0.644", "H -2.119 1.062 -1.995", "H -0.724 -1.707 -1.772", "H -1.225 -2.242 -0.424", "H 3.595 -1.619 0.786", "H 4.164 -0.103 0.519", "H 3.689 -0.548 2.026", "H -4.162 -0.014 -1.257", "H 1.908 -0.122 0.689", "H -0.130 -1.041 1.044", "H -1.501 -1.320 1.716", "H 0.706 -0.141 -1.227", "H 0.058 0.349 -2.550"]}, "notes_on_the_results": {"doubts": ["The highest point of the climb is held point 1, and no saddle, so the barrier is only a rough one."]}, "run_times": ["search by a learned potential (OrbMol-v2) plus a model of solvation (24 atoms): 817 s on 32 vCPUs (AMD EPYC).", "convergence of saddles, with the descents to their ends, by B3LYP-D4 in C-PCM water, in PySCF, 7 runs (24 atoms): 179 to 1,572 s each on 8 vCPUs (AMD EPYC).", "relaxation of the lowest candidates by B3LYP-D4 in C-PCM water, in PySCF, 3 runs (24 atoms): 256 to 511 s each on 8 vCPUs (AMD EPYC).", "vibrations by B3LYP-D4 in C-PCM water, in PySCF, 5 runs (24 atoms): 337 to 521 s each on 16 vCPUs (AMD EPYC).", "def2-TZVPD single points in PySCF, in four functionals in SMD water, and in ωB97M-V also in C-PCM and a vacuum, 13 runs (3 to 24 atoms): 18 to 531 s each on 4 vCPUs (AMD EPYC, Intel Xeon).", "search by a learned potential (OrbMol-v2) plus a model of solvation, 4 runs (3 to 8 atoms): 10 to 20 s each on 4 vCPUs (AMD EPYC).", "relaxation of the lowest candidates by B3LYP-D4 in C-PCM water, in PySCF, 5 runs (3 to 16 atoms): 14 to 155 s each on 4 vCPUs (AMD EPYC).", "vibrations by B3LYP-D4 in C-PCM water, in PySCF, 5 runs (3 to 16 atoms): 7 to 267 s each on 4 vCPUs (AMD EPYC).", "search by a learned potential (OrbMol-v2) plus a model of solvation (16 atoms): 433 s on 16 vCPUs (AMD EPYC)."]}